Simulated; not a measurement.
{"formula": "Sc4GeAs2Se", "space_group": "P2/m", "property": "surface energy and work function", "of": {"face": "(0 0 1)", "termination": "half a plane of AsSe, with 2 Sc at 1.63 Å beneath it as cut"}, "method": {"name": "r²SCAN on a slab", "program": "dft", "known_error": "In our r²SCAN tests, work functions were 0.2 eV too low on average and up to 0.7 (37 faces of 16 crystals), and five elements' mean surface energies within 21% of measurement; compounds' are untested."}, "notes": ["The surface stress is rough: in our test on one face of a metal, it went from 0.8 to 1.9 N/m with the mesh and the thickness.", "The cut leaves half of one plane on each side, and a face that ends in a whole plane can have very different values.", "The cut breaks 11.6 Sc–As (2.75 to 2.76 Å) and 11.6 Sc–Se (2.76 to 2.79 Å) bonds per nm², for the two new faces together.", "The slab is bare and stoichiometric. A learned potential (PET-OMat) chose its cut and starting positions, from which r²SCAN relaxed it. A reconstruction may have been missed, and no other thickness was tried."], "values": {"surface_energy_J_per_m2": 1.46, "work_function_eV": 5.28, "tensile_surface_stress_averaged_over_directions_N_per_m": -0.6, "outer_atoms_move_out_from_slab_middle_A": {"Se": -0.03, "As": -0.07}}, "structure": {"cell": {"a": 6.71, "b": 3.867, "c": 6.737, "beta": 109.24}, "sites": [["Sc", "2m", 0.2556, 0, 0.7598], ["Sc", "2n", 0.2519, 0.5, 0.2475], ["Ge", "1a", 0, 0, 0], ["As", "1e", 0.5, 0.5, 0], ["As", "1g", 0.5, 0, 0.5], ["Se", "1f", 0, 0.5, 0.5]], "relaxed_in": "r²SCAN", "starting_structure": "a calculated one from the Alexandria database", "slab": {"atoms": 32, "thickness_A": 12.7, "surface_cell": {"a": 6.71, "b": 7.73, "gamma": 90.0}}}, "ground_state": {"method": "r²SCAN", "program": "dft", "energy_above_hull_meV_per_atom": 15, "magnetic_order": "none"}, "run_times": {"this_property": ["The learned potential PET-OMat, first guess at the structure, which DFT may not use (8 atoms): 10 s on 4 vCPUs (Intel Xeon).", "The learned potential PET-OMat, screening and relaxations of candidate slabs, 3 runs (at most 112 atoms): from 27 s (1 face) to 2.7 min (14 faces) on 16 vCPUs (AMD EPYC), summing to 3.8 min.", "r²SCAN relaxation in a fixed cell, 3 runs (cell with vacuum, 4 steps): from 24 s (24 atoms, 50 k-points) to 62 s (32 atoms, 30 k-points) on 16 vCPUs, summing to 2.2 min.", "r²SCAN single point, 6 runs: from 22 s (8 atoms, 1,176 k-points) to 72 s (32 atoms, 49 k-points, cell with vacuum) on 16 vCPUs, summing to 4.0 min.", "Together these used 2.7 vCPU-hours.", "These runs were for 3 cuts of its faces together."]}}